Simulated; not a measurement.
{"formula": "Cs3MoBr7", "space_group": "Cm", "property": "magnetic ground state among collinear orders", "method": {"name": "r²SCAN+U+rVV10 (U = 2.7 eV on Mo)", "program": "dft", "known_error": "On oxides and halides with a U in our tests, it told rightly whether a magnet has a net moment or is an antiferromagnet in 158 of 184, missed measured ordered moments by 0.3 μB on average, and gave an order to 10 of 11 that really have none. Its competing phases and elements may have used any of our builds. Put on one zero, their energies agreed within 0.13 meV per atom in nine of ten, but about one magnetic run in fifty ended in another state."}, "notes": ["The moments are spins alone, and a site's is that within a sphere whose radius is about 0.4 of its atom's shortest bond. That holds only a third to three quarters of a 4d or 5d ion's spin.", "A label such as Br4 counts that element's sites, in the structure's order."], "caution": "Some of these results are doubtful; see the notes after them.", "values": {"magnetic_order": "ferromagnetic", "kind_of_order_is_decided_in_this_method": false, "net_moment_μB_per_formula_unit": 2.0, "magnetisation_T": 0.055, "site_moments_μB": {"Mo": 1.67, "Br4": -0.03}, "list_of_orders": [{"order": "parallel spins", "energy_meV_per_magnetic_atom": 0}, {"order": "spins opposed in none of the Mo–Mo pairs at 7.03 Å and all at 9.19 Å", "energy_meV_per_magnetic_atom": 0.2}, {"order": "spins opposed in half of the Mo–Mo pairs at 7.03 Å and all at 9.19 Å", "energy_meV_per_magnetic_atom": 3.5}, {"order": "spins opposed in half of the Mo–Mo pairs at 7.03 Å and half at 9.19 Å", "energy_meV_per_magnetic_atom": 3.5}, {"order": "spins opposed in all of the Mo–Mo pairs at 7.03 Å and all at 9.19 Å", "energy_meV_per_magnetic_atom": 6.9}]}, "structure": {"cell": {"a": 9.44, "b": 10.432, "c": 9.186, "beta": 109.4}, "sites": [["Cs", "2a", 0, 0, 0], ["Cs", "4b", 0.091, 0.2594, 0.5206], ["Mo", "2a", 0.5007, 0, 0.0415], ["Br", "2a", 0.3813, 0, 0.2644], ["Br", "2a", 0.603, 0, 0.8134], ["Br", "2a", 0.885, 0, 0.5912], ["Br", "4b", 0.189, 0.3298, 0.1833], ["Br", "4b", 0.3152, 0.1721, 0.9006]], "relaxed_in": "r²SCAN+U+rVV10 (U = 2.7 eV on Mo)", "starting_structure": "a calculated one from the Alexandria database"}, "ground_state": {"method": "r²SCAN+U+rVV10", "program": "dft", "energy_above_hull_meV_per_atom": 95}, "notes_on_the_results": {"notes": ["By their coarse meshes of k-points, the list's energies can be several meV off.", "The magnetic order is undecided, since the lowest states are too close to rank with confidence. One of them has opposed spins and no net moment, and the values are for another.", "This is the lowest state found from 12 collinear starts. The list's distances and energies, per Mo, are from rougher runs with fewer k-points, on the structure relaxed from parallel spins. With the full k-points, and relaxed only where that promised a gain, the best other state lies 0.2 meV per Mo higher. In the rougher runs, an opposed order at +3.6 meV per Mo has a gap in r²SCAN+U+rVV10 that is 0.18 eV wider than parallel spins'. The list leaves out further states, from +3.6 up.", "The electrons with a U may settle in several states, and this is the lowest that a search found in this cell.", "The gap in r²SCAN+U+rVV10 may be too narrow, but a U on Mo or W can also open a gap in a crystal that is really a metal."]}}